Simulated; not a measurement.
{"formula": "MoN", "space_group": "P-6m2", "property": "dilute substitutional solute", "of": {"solute": "S"}, "method": {"name": "r²SCAN supercell, relaxed in a fixed cell and corrected for its strain", "program": "dft", "known_error": "In pure non-magnetic metals, plain r²SCAN missed 22 measured heats of solution by 0.13 eV on average and up to 0.5, 32 changes of volume by 0.6 Å³ and up to 3.8, with transition metals' the worst, and 18 bindings with a vacancy by 0.07 eV and up to 0.2, and all three heats at saturation were 0.3 to 0.7 eV too high; no compound was checked."}, "notes": ["One atom of S took the place of one of N or Mo in a supercell of 64 atoms that repeats every 9.5 Å, and the atoms were relaxed in the fixed cell. Each of two unlike sites was calculated."], "caution": "Some of these results are doubtful; see the notes after them.", "values": {"replaces": "N", "heat_of_solution_from_its_element_eV": 0.51, "chemical_potential_of_the_replaced_atom_for_that_heat_from_its_element_eV": -1.09, "heat_of_solution_at_saturation_eV": 1.97, "change_of_volume_Å3_per_solute_atom": 9.1}, "structure": {"cell": {"a": 2.862, "c": 2.84}, "sites": [["Mo", "1a", 0, 0, 0], ["N", "1d", "1/3", "2/3", 0.5]], "relaxed_in": "r²SCAN", "starting_structure": "a calculated one from the Open Quantum Materials Database"}, "ground_state": {"method": "r²SCAN", "program": "dft", "energy_above_hull_meV_per_atom": 140, "magnetic_order": "none"}, "notes_on_the_results": {"notes": ["Its heat of solution on N is 0.51 eV, counted from orthorhombic S₈ (space group Fddd). By these energies the host lies above a mixture of other phases, and so can't grow in equilibrium. The conditions that those would set stand in for its growth, with a chemical potential, counted from the element at 0 K, of −1.09 eV for N. The heat would be 3.42 eV on Mo. At saturation the heat on N is 1.97 eV, with chemical potentials, counted from the elements at 0 K, of −1.47 eV for S and −1.09 eV for N, in equilibrium with elemental Mo, solid Mo₅N₆ (structure by analogy) and solid MoS₂ from the Materials Project. That heat depends on how stable solid Mo₅N₆ really is, for which only a predicted structure was used. The higher the heat at saturation, the less dissolves. The host lies 140 meV per atom above its competing phases of other formulas, and is taken as level with them for the chemical potentials, which is a convention: setting them by the host and some of those phases could move a heat by many times that much.", "With the S on N, relaxing moves the nearest atoms: 6 Mo by 0.14 Å outwards. The S stays on the site, and as nearest neighbours has 6 Mo at 2.31 Å. By the cell's stress and the host's bulk modulus, each atom of S would swell the crystal by 9.1 Å³, or 90% of a mean atom's volume. For the fixed cell's strain, 0.10 eV has been taken off its energy there. For a large misfit, larger cells changed the heats by up to 0.2 eV in our three tests, and may change them by more. This state has no moments, and no run started with one on the solute.", "On Mo the S would change the volume by +8.4 Å³, ends 0.73 Å off the site, and has 5 N at 2.28 to 2.66 Å and 3 Mo at 2.31 to 2.37 Å.", "No site between the atoms was calculated. Each cell was relaxed again after the S had been pushed 0.3 Å off its place, so that no symmetry could hold it. That lowered the cell's energy by 0.29 eV for the lone S on Mo, and the results above are for that form. A lower form may still have been missed. Zero-point motion and the entropy of vibrations are left out.", "The remaining notes are on the crystal's structure and ground state.", "Another structure of this formula, a measured one (COD 1532798) in space group P6_3mc, lies 107 meV per atom below the crystal."]}, "run_times": {"this_property": ["Choice of a supercell: 4 s on 16 vCPUs (AMD EPYC).", "r²SCAN single point (2 atoms, 6,912 k-points): 7 s on 4 vCPUs (Intel Xeon 6975P-C).", "r²SCAN single point, 2 runs (2 atoms, 6,912 k-points): 12 to 14 s each on 4 vCPUs (AMD EPYC).", "r²SCAN single point, 6 runs (64 atoms): from 38 s (3×3×3 k-mesh, spin-polarised) to 3.3 min (6×6×6 k-mesh) on 16 vCPUs (AMD EPYC), summing to 8.6 min.", "r²SCAN relaxation in a fixed cell, 7 runs (64 atoms, 3×3×3 k-mesh): from 35 s (6 steps) to 2.2 min (12 steps) on 16 vCPUs (AMD EPYC), summing to 7.2 min.", "Together these used 4.3 vCPU-hours.", "Its runs, timed or not, include those on the perfect crystal, but not any shared ones behind its elements' energies and its competing phases."]}}